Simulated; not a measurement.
{"formula": "KCoI3", "space_group": "P6_3/mmc", "property": "effective masses", "method": {"name": "r²SCAN+U+rVV10 without spin–orbit coupling or phonons, as the bare bands' conductivity masses, averaged over each edge's carriers at 300 K", "program": "The DFT code and BoltzTraP2 26.3.1"}, "notes": ["A carrier's mass is the harmonic mean over directions.", "The distance to the next band is the least at one k-point, among the states within 0.1 eV of the edge.", "The masses are averaged over magnetic domains.", "Spin–orbit coupling on its heavy atoms can change the masses markedly.", "The moments are held in their order, which a real crystal may have lost at 300 K. Another order, even of nearly the same energy, can halve or double a heavy mass.", "These masses can depend strongly on the U, and with the same U two codes differed by a quarter in one of our tests. Real carriers in such a crystal may hop as small polarons, which are left out.", "The remaining notes are on the crystal's structure and ground state.", "In our tests on five chlorides and bromides, the gap in r²SCAN with a U was up to 1.5 eV too narrow.", "With spin–orbit coupling a gap in r²SCAN+U+rVV10 is usually too narrow, so it needn't be nearer the real one than the gap without.", "r²SCAN+U+rVV10 can choose the wrong magnetic order, or give one to a crystal that really has none."], "caution": "Some of these results are doubtful; see the notes after them.", "values": {"electron_mass_mₑ": 11, "electron_masses_by_direction_mₑ": {"in the ab plane": 14, "along c": 7.9}, "electron_density_of_states_mass_mₑ": 7.0, "effective_density_of_conduction_states_at_300_K_per_cm3": 4.7e+20, "distance_to_the_next_conduction_band_of_its_spin_eV": 0.0, "hole_mass_mₑ": 1.1, "hole_masses_by_direction_mₑ": {"in the ab plane": 0.93, "along c": 1.6}, "hole_density_of_states_mass_mₑ": 1.1, "effective_density_of_valence_states_at_300_K_per_cm3": 2.7e+19, "distance_to_the_next_valence_band_of_its_spin_eV": 0.0}, "structure": {"cell": {"a": 7.908, "c": 6.64}, "sites": [["K", "2c", "1/3", "2/3", 0.25], ["Co", "2a", 0, 0, 0], ["I", "6h", 0.8345, 0.669, 0.25]], "relaxed_in": "r²SCAN+U+rVV10 (U = 2.3 eV on Co)", "starting_structure": "a guess, made by putting other elements into a structure that a learned potential had relaxed, and scaling its cell"}, "ground_state": {"method": "r²SCAN+U+rVV10", "program": "dft", "energy_above_hull_meV_per_atom": 71, "magnetic_order": "antiferromagnetic"}, "notes_on_the_results": {"notes": ["The magnetic cell is twice as large as the crystal's primitive cell. That folds the bands, so the next band can be the same one, brought from another wavevector.", "The remaining notes are on the crystal's structure and ground state.", "In rougher runs, whose k-points may differ, another magnetic order lies only 0.8 meV per Co above the one that is given, and has a gap in r²SCAN+U+rVV10 that is about 0.6 eV narrower.", "The ground state's band edges weren't searched for again with spin–orbit coupling, so its gap with that may be too wide."], "on_the_method": {"known_error": "We have no test on magnets or on bands as narrow as its electrons', whose masses depend strongly on the functional and the U, and whose real carriers often hop as small polarons."}}, "run_times": {"this_property": ["r²SCAN+U+rVV10 single point with band energies, 6 runs (20 atoms, 108 k-points, spin-polarised): from 41 s (bands at 24 k-points) to 6.1 min (bands at 320 k-points) on 16 vCPUs, summing to 22 min.", "BoltzTraP2, band interpolation and Boltzmann transport (20 atoms, 28 bands, 475 irreducible k-points): 14 s on 4 vCPUs (AMD EPYC).", "Together these used 5.8 vCPU-hours."]}}